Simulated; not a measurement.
{"formula": "LaZrAsO", "space_group": "P4/nmm", "property": "plasma frequency and Fermi velocity", "method": {"name": "r²SCAN", "program": "The DFT code and BoltzTraP2 26.3.1", "known_error": "In our tests on 28 metals, its plasma frequencies missed the measured ones by 13% in the median and were mostly too high, most of all in the magnets Fe and FeSn, at 1.7 and 2.6 times the measured."}, "notes": ["BoltzTraP2 interpolated the bands from 288 irreducible k-points. The sums over the Fermi surface are at 300 K, without spin–orbit coupling. The plasma frequency is Drude's, unscreened. All electrons are taken to have one mean free path λ, which isn't calculated. Correlations that make electrons heavier are left out."], "values": {"plasma_frequency_eV": 3.28, "rms_fermi_velocity_1e5_m_per_s": 4.06, "resistivity_times_mean_free_path_1e-16_ohm_m2": 19.8, "lowest_plasma_frequency_eV": 0.49, "highest_plasma_frequency_eV": 4.01, "resistivity_times_mean_free_path_along_best_axis_1e-16_ohm_m2": 13.3, "resistivity_times_mean_free_path_along_worst_axis_1e-16_ohm_m2": 755}, "structure": {"origin_choice": 2, "cell": {"a": 4.291, "c": 9.221}, "sites": [["La", "2c", 0.25, 0.25, 0.3791], ["Zr", "2a", 0.75, 0.25, 0], ["As", "2c", 0.25, 0.25, 0.8179], ["O", "2b", 0.75, 0.25, 0.5]], "relaxed_in": "r²SCAN", "starting_structure": "a calculated one from the Open Quantum Materials Database"}, "ground_state": {"method": "r²SCAN", "program": "dft", "energy_above_hull_meV_per_atom": 144, "magnetic_order": "none"}, "notes_on_the_results": {"notes": ["The plasma frequency is 4.01 eV in the ab plane and 0.49 along c, with a root mean square of 3.28. On their own k-mesh, these sums have 0.53 states per eV and atom at the Fermi level.", "The resistivity times λ is 13.3 × 10⁻¹⁶ Ω m² in the ab plane and 755 along c, with a harmonic mean of 19.8."]}, "run_times": {"this_property": ["r²SCAN single point with band energies, 2 runs (8 atoms, 294 k-points): 29 s (bands at 56 k-points) and 42 s (bands at 126 k-points) on 4 vCPUs (Intel Xeon).", "r²SCAN single point with band energies, 3 runs (8 atoms, 294 k-points): from 6 s (bands at 288 k-points) to 23 s (bands at 320 k-points) on 16 vCPUs, summing to 38 s.", "BoltzTraP2, band interpolation and Boltzmann transport, 3 runs (8 atoms, 4 bands): from 4 s (56 irreducible k-points) to 4 s (288 irreducible k-points) on 4 vCPUs (AMD EPYC), summing to 12 s.", "Together these used 16 vCPU-minutes."]}}